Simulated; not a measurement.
{"formula": "K3Np3SnS8", "space_group": "R-3m", "property": "Mössbauer parameters", "of": {"nucleus": "119Sn"}, "method": {"name": "r²SCAN+rVV10", "program": "dft", "known_error": "In our tests its isomer shifts missed 27 measured ones by 0.12 mm/s on average, and its splittings were typically a quarter off, and too large for tin(II)."}, "notes": ["The parameters are for atoms at rest. Velocities are for the γ ray of 23.87 keV. The splitting has the sign of eQVzz, for the excited level's tabulated quadrupole moment Q of −132 mb (Stone, IAEA, INDC(NDS)-0833, 2021).", "The hyperfine field rests on the calculated magnetic order, leaves out its orbital and dipolar parts, and isn't given as a value. At Sb in Pd₂MnSb it was 15% too large (Phys. Rev. C 13, OSTI 7362589).", "The isomer shift is against CaSnO₃ or SnO₂, from the density at the nucleus by a straight line that is fitted to the measured shifts of 27 sites. How well it ranks similar crystals hasn't been tested.", "Spin–orbit coupling is left out, which can move the gradients at and beside Np and Sn. In our tests it moved some heavy elements' by next to nothing, and Bi's in Bi₂Se₃ by over half.", "The gradients are those of the magnetic state, whose order, uneven filling of the orbitals or slight distortion can give a site a gradient or an asymmetry that the structure's symmetry forbids.", "The remaining notes are on the crystal's structure and ground state.", "A partly filled 5f shell has several states in r²SCAN, and a calculation can end in one that is up to 0.1 eV per atom above the lowest, with another gap and another ranking of the magnetic orders.", "The ground state's moments on neptunium are the spins alone, without the orbital moments that spin–orbit coupling brings. The real moments on neptunium, and their order, may be quite different, or they may vanish.", "r²SCAN+rVV10 can give a metal moments that are too large, or that the real one lacks, and can choose the wrong order."], "caution": "The crystal's structure or ground state is in some doubt; see the notes after the results.", "values": {"sites": {"Sn": {"isomer_shift_mm_per_s": 2.16, "quadrupole_splitting_mm_per_s": 0.05, "Vzz_1e21_V_per_m2": -0.58, "asymmetry": 0, "Vzz_axis": "along c", "contact_hyperfine_field_T": null}}}, "structure": {"cell": {"a": 8.13, "c": 21.927}, "sites": [["K", "9d", 0.5, 0, 0.5], ["Np", "9e", 0.5, 0, 0], ["Sn", "3a", 0, 0, 0], ["S", "6c", 0, 0, 0.2647], ["S", "18h", 0.173, 0.827, 0.6012]], "relaxed_in": "r²SCAN+rVV10", "starting_structure": "a calculated one from the Alexandria database"}, "ground_state": {"method": "r²SCAN+rVV10", "program": "dft", "energy_above_hull_meV_per_atom": 38, "magnetic_order": "ferromagnetic", "kind_of_order_is_decided_in_this_method": false}, "notes_on_the_results": {"notes": ["At Sn the calculation gives a contact hyperfine field of +61.8 T, counted as positive along the crystal's net spin moment.", "By Löwdin's projections, Sn's valence shell holds 1.43 s and 1.84 p electrons, of which the p orbital along the axis of Vzz holds 0.63 electrons, and the two across it 0.60 each on average. These counts move charge from anions to cations, so they compare only between sites with like neighbours, and to about 0.03 electron. In our tests an imbalance of under 0.2 electron followed the gradient poorly. In a few test crystals an s electron was worth about +3.6 mm/s of shift, and a p electron −0.4.", "The remaining notes are on the crystal's structure and ground state.", "The magnetic order is undecided, since the lowest states are too close to rank with confidence.", "The ground state's Fermi level lies about 0.7 eV below a gap of about 0.5 eV, with 2 holes between them for every 15 atoms. r²SCAN puts the filled 5f levels of neptunium too high and the empty ones too low, which can close a gap, and then makes its magnetic order unreliable.", "Spin–orbit coupling takes the ground state's density of states at the Fermi level from 0.32 to 0.42 per eV per atom."]}, "run_times": {"this_property": ["r²SCAN+rVV10 single point with electric field gradients, 2 runs (15 atoms, spin-polarised): 1.9 min (6×6×6 k-mesh) and 4.5 min (448 k-points) on 16 vCPUs.", "r²SCAN+rVV10 single point (15 atoms, 6×6×6 k-mesh, spin-polarised): 95 s on 16 vCPUs (Intel Xeon).", "Together these used 2.1 vCPU-hours."]}}